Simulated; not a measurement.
{"formula": "LaZnAsO", "space_group": "P4/nmm", "property": "point defect", "of": {"defect": "As vacancy"}, "method": {"name": "r²SCAN supercell at one k-point, searched from several starting structures in PBEsol, corrected for its size, and set against HSE06's band edges", "program": "VASP 6.6.1, with our DFT code for the band edges and the permittivity, and pydefect 0.10.1 for the correction", "known_error": "Seven anion vacancies' levels were 0.6 eV from measured ones on average; formation energies were 0.5 eV off for Schottky and Frenkel pairs, nearly all in halides, and a like calculation of neutral oxygen vacancies was 0.8 eV off."}, "notes": ["Charges from +3 to +1 were calculated, in a supercell of 64 atoms whose images lie 11.6 Å apart. There, at one mean-value k-point, away from Γ, VASP relaxed six defect structures with PBEsol, and then, with r²SCAN, the best at each charge that the defect held. A relaxation stops, often at its first step in the second functional, once it is predicted to gain under 4 meV more in the first or 8 meV in the second, and that gain is counted. One that runs out of steps may have up to 50 meV left. The size correction (after Kumagai and Oba) uses a static permittivity of 20 to 26 by axis.", "O₂ is taken as no richer than at 1000 K and 1 bar, and all else is at 0 K."], "caution": "Some of these results are doubtful; see the notes after them.", "structure": {"origin_choice": 2, "cell": {"a": 4.09, "c": 9.109}, "sites": [["La", "2c", 0.25, 0.25, 0.3662], ["Zn", "2a", 0.75, 0.25, 0], ["As", "2c", 0.25, 0.25, 0.8314], ["O", "2b", 0.75, 0.25, 0.5]], "relaxed_in": "r²SCAN", "starting_structure": "a calculated one from the Materials Project"}, "values": {"host_band_gap_eV": 1.31, "stable_charges": null, "transition_levels": [{"charges": "+1/0", "above_valence_band_eV": null, "below_conduction_band_eV": null}], "formation_energy_with_fermi_level_at_valence_band_top_eV": {"+1": 0.16, "0": 1.46}, "formation_energy_with_fermi_level_in_mid_gap_eV": 0.81, "growth_for_these_energies": {"favours_the_defect": "most", "chemical_potentials_from_elements_at_0_K_eV": {"As": -1.34}, "in_equilibrium_with": ["solid La₂O₃ from the Materials Project", "solid LaAs from the Materials Project", "solid LaZn₁₃ from the Materials Project"]}, "opposite_growth": {"chemical_potentials_from_elements_at_0_K_eV": {"As": 0.0}, "in_equilibrium_with": ["elemental As"], "adds_to_formation_energy_eV": 1.34}}, "ground_state": {"method": "r²SCAN", "program": "our DFT code", "energy_above_hull_meV_per_atom": 0, "magnetic_order": "none"}, "notes_on_the_results": {"notes": ["Aligned by the mean electrostatic potential, HSE06's valence-band top lies 0.22 eV below r²SCAN's, and its conduction-band bottom 0.21 eV above r²SCAN's, whose gap is 0.88 eV with the supercell's settings. Unless it is said below, a deep level stays put while those edges move, so its depth changes by that edge's shift.", "The level (+1/0) is shallow: no supercell had that charge, and a hydrogen-like model with a calculated band mass of 0.25 free-electron masses binds it by under 0.01 eV.", "At a charge of +1, its 4 nearest Zn (at first 2.56 Å away) move about 0.15 Å inwards.", "No run was made at a charge of 0, so a deeper state there isn't ruled out. No run was made at a negative charge, since the search stops where PBEsol shows no level of the defect's own for more electrons, so such a state isn't ruled out.", "A separate search, for the crystal's doping limits, found this defect lower, with a formation energy at the valence-band top of 2.50 eV at a charge of −1, 3.62 eV at −2 and 4.91 eV at −3. So which charges are stable isn't settled, nor is any level or energy that this undercuts.", "These numbers aren't settled, and are only for information. The charges that came out stable are +1 and 0. Counted from the valence-band top, the runs put the level (+1/0) at 1.30 eV.", "The remaining notes are on the crystal's structure and ground state.", "At its size, the gap in r²SCAN is typically 20 to 40% too narrow, by our tests, and can be under half the real one."]}, "run_times": {"this_property": ["Our DFT code, r²SCAN single point (8 atoms, 64 k-points): 7 s on 4 vCPUs (AMD EPYC).", "Our DFT code, HSE06 single point with band energies (8 atoms, 147 k-points, bands at 3 k-points): 74 s on 16 vCPUs (AMD EPYC).", "Our DFT code, r²SCAN single point with band energies (8 atoms, 128 k-points, bands at 4 k-points): 8 s on 4 vCPUs (AMD EPYC).", "Our DFT code, r²SCAN DFPT Γ-point phonons, permittivity and Born charges with their ground state (8 atoms, 144 k-points, 1,152-point k-mesh for the density and further k-points of its own for the field's response): 57 s on 16 vCPUs (AMD EPYC).", "pydefect, finite-size charge corrections, 7 runs: 2 to 3 s each on 4 vCPUs (AMD EPYC), summing to 17 s.", "Its runs, timed or not, include those on the perfect crystal, and any on an element, but not those behind its hull of competing phases."]}}